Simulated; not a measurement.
{"formula": "RuRh6Pt5", "space_group": "Immm", "property": "relaxed structure and formation energy", "method": {"name": "r²SCAN", "program": "dft", "known_error": "On alloys and other crystals with few anions or none in our tests, it missed measured formation enthalpies by 0.05 eV per atom and volumes by 1.5% on average. Its competing phases and elements may have used any of our builds. Put on one zero, their energies agreed within 0.13 meV per atom in nine of ten, but about one magnetic run in fifty ended in another state."}, "notes": ["A learned potential took the relaxation's first steps, and DFT finished it. No distortion of lower symmetry was looked for, except any that an order of spins or orbitals brings, so the crystal may be unstable against one.", "The values with spin–orbit coupling rest on a further run, with no atom moved. All the others leave it out.", "The hull is built from a list of measured and predicted phases of these elements, in the same method. Most of those were relaxed by a learned potential and then loosely by DFT, which in a few left the potential's cell as it was.", "In our tests the cohesive energies of 22 transition metals missed by 0.4 eV per atom on average, and a compound carries its elements' errors in proportion.", "The states at the Fermi level are averaged over about 0.1 eV.", "A label such as Rh1 counts that element's sites, in the structure's order.", "The formation energy is relative to hcp Ru, fcc Rh and fcc Pt.", "Our list of phases has no other structure of this formula, so none was compared."], "caution": "Some of these results are doubtful; see the notes after them.", "structure": {"cell": {"a": 3.849, "b": 7.714, "c": 11.59}, "sites": [["Ru", "2a", 0, 0, 0], ["Rh", "4h", 0, 0.2564, 0.5], ["Rh", "8l", 0, 0.2473, 0.1649], ["Pt", "2d", 0.5, 0, 0.5], ["Pt", "4i", 0, 0, 0.3349], ["Pt", "4j", 0.5, 0, 0.1637]], "relaxed_in": "r²SCAN", "before_relaxation": {"source": "a calculated one from the Alexandria database", "space_group": "Immm", "cell": {"a": 3.888, "b": 7.79, "c": 11.687}, "sites": [["Ru", "2a", 0, 0, 0], ["Rh", "4h", 0, 0.2564, 0.5], ["Rh", "8l", 0, 0.2476, 0.1651], ["Pt", "2d", 0.5, 0, 0.5], ["Pt", "4i", 0, 0, 0.3347], ["Pt", "4j", 0.5, 0, 0.1638]]}}, "values": {"formation_energy_eV_per_atom": -0.026, "energy_above_hull_meV_per_atom": 7, "cohesive_energy_eV_per_atom": 5.64, "band_gap_eV": 0.0, "states_at_fermi_level_per_eV_per_atom": 1.41, "unenhanced_sommerfeld_coefficient_mJ_per_K2_per_mol_of_atoms": 3.33, "density_g_per_cm3": 16.35, "volume_Å3_per_atom": 14.34, "magnetic_order": "none", "kind_of_order_is_decided_in_this_method": false, "list_of_orders": [{"order": "spins opposed in all of the Ru–Ru pairs at 7.22 Å (0.3 μB on Ru)", "energy_meV_per_magnetic_atom": -0.6}, {"order": "no moments", "energy_meV_per_magnetic_atom": 0}], "formation_energy_with_spin_orbit_eV_per_atom": -0.033, "band_gap_with_spin_orbit_eV": 0.0, "states_at_fermi_level_with_spin_orbit_per_eV_per_atom": 1.32, "dimensions_of_bonding": 3, "is_polar": false, "nearest_neighbours_Å": {"Rh–Pt": 2.67, "Ru–Rh": 2.69, "Pt–Pt": 2.71}, "neighbours": {"Ru": "8 Rh (4 at 2.69 and 4 at 2.70 Å) and 4 Pt at 2.70 Å [cuboctahedron]", "Rh1": "6 Pt (2 at 2.67, 2 at 2.75 and 2 at 2.76 Å), 2 Ru at 2.69 Å and 4 Rh at 2.71 Å [cuboctahedron]", "Rh2": "1 Ru at 2.70 Å, 7 Pt at 2.71 to 2.78 Å and 4 Rh (2 at 2.71 and 2 at 2.76 Å) [cuboctahedron]", "Pt1": "4 Pt at 2.71 Å and 8 Rh (4 at 2.73 and 4 at 2.76 Å) [cuboctahedron]", "Pt2": "4 Pt (2 at 2.71 and 2 at 2.76 Å) and 8 Rh (6 at 2.74 and 2 at 2.75 Å) [cuboctahedron]", "Pt3": "8 Rh (2 at 2.67, 4 at 2.71 and 2 at 2.78 Å), 2 Ru at 2.70 Å and 2 Pt at 2.76 Å [cuboctahedron]"}, "shortest_distances_of_other_pairs_Å": {"Ru–Ru": 3.85}, "lowest_mixture_of_other_formulas": [{"formula": "RhPt", "space_group": "I4_1/amd", "share_of_atoms": 0.556, "formation_energy_eV_per_atom": -0.029, "structure_is_from": "Alexandria"}, {"formula": "Ru3Rh5Pt4", "space_group": "Pmm2", "share_of_atoms": 0.333, "formation_energy_eV_per_atom": -0.043, "structure_is_from": "our own calculations"}, {"formula": "Rh3Pt", "space_group": "I4/mmm", "share_of_atoms": 0.111, "formation_energy_eV_per_atom": -0.023, "structure_is_from": "the Materials Project"}], "energy_above_that_mixture_meV_per_atom": 7}, "notes_on_the_results": {"notes": ["The magnetic order is undecided, since the lowest states are too close to rank with confidence. One of them has a net moment of 0.9 μB per formula unit, and the values are for another.", "No state is clearly lower than this one, of those found from 14 collinear starts. The list's distances and energies, per magnetic atom, are from rougher runs with fewer k-points, on the structure relaxed from parallel spins. With the two compared states relaxed and with the full k-points, the lowest of them lies 0.2 meV per magnetic atom below this state, which is too little to count. The atoms that count as magnetic here are all of the Ru and 1/3 of the Rh."]}, "run_times": {"relaxation_and_ground_state": ["The learned potential PET-MAD, first guess at the structure, which DFT may not use (12 atoms): 23 s on 4 vCPUs (AMD EPYC).", "r²SCAN single point, 15 runs (12 atoms): from 11 s (189 k-points, light settings) to 80 s (189 k-points, spin-polarised, light settings) on 4 vCPUs (Intel Xeon), summing to 8.9 min.", "r²SCAN single point, 10 runs: from 8 s (12 atoms, 540 k-points) to 1.8 min (24 atoms, 144 k-points, spin-polarised, light settings) on 16 vCPUs, summing to 7.3 min.", "r²SCAN relaxation, 2 runs (12 atoms, 288 k-points, spin-polarised, 5 steps): 21 to 42 s each on 16 vCPUs.", "r²SCAN single point with band energies (12 atoms, 288 k-points, bands at 192 k-points): 14 s on 16 vCPUs (AMD EPYC).", "r²SCAN single point with density of states (12 atoms, 135 k-points, 1,080-point k-mesh for the density of states): 22 s on 16 vCPUs (Intel Xeon).", "r²SCAN+SOC single point with density of states (12 atoms, 135 k-points, 1,080-point k-mesh for the density of states): 65 s on 16 vCPUs (Intel Xeon).", "Together these used 3.3 vCPU-hours."]}}